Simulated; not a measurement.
{"formula": "Gd2ZrO5", "space_group": "Cmcm", "property": "dielectric response", "method": {"name": "r²SCAN finite displacements for the vibrations and the Born charges, by forces and Berry phases, and HSE06 perturbation theory for the electronic permittivity, at 0 K, in its magnetic order", "program": "dft", "known_error": "In our tests of this method on magnetic insulators in which HSE06 gave a value, most of them with a U, the electronic permittivity was typically 5% from the measured one (12 crystals, whose mean errors reached 10%), and the static one typically 7% (15, many measured at room temperature, whose mean errors reached 21%)."}, "notes": ["Perturbation theory here doesn't take r²SCAN with spin, so the electronic permittivity is HSE06's, on the same structure.", "The indices and the reflectance, at normal incidence, hold well below the gap and above the vibrations, and the polarisability is by Clausius and Mossotti's relation. A single permittivity is a mean over directions, and the single index and the reflectance follow from the mean electronic permittivity. The principal indices are listed lowest first, and the birefringence is their spread.", "Tensors have x along a and y in the plane of a and b, and a Born tensor is that of the atom at its site's listed position, with a row for each direction of the field. An element's sites are numbered in the structure's order.", "The listed frequencies are harmonic, at Γ and transverse, with each degenerate set given once. Stability away from Γ wasn't calculated.", "The remaining notes are on the crystal's structure and ground state.", "The gap in r²SCAN is typically 20 to 30% too narrow, by our tests.", "r²SCAN can choose the wrong magnetic order, or give one to a crystal that really has none."], "caution": "The crystal's structure or ground state is in some doubt; see the notes after the results.", "values": {"static_permittivity": 12.9, "electronic_permittivity": 3.54, "ionic_permittivity": 9.37, "refractive_index": 1.88, "principal_refractive_indices": [1.856, 1.887, 1.901], "birefringence": 0.046, "reflectance_below_the_gap": 0.094, "electronic_polarisability_Å3_per_formula_unit": 14.2, "static_permittivity_tensor": [[12.4, 0, 0], [0, 10.4, 0], [0, 0, 16.0]], "electronic_permittivity_tensor": [[3.44, 0, 0], [0, 3.56, 0], [0, 0, 3.62]], "born_charges_e": [{"site": "Gd", "mean": 3.75, "tensor": [[3.56, 0, 0], [0, 4.1, 0.13], [0, 0.11, 3.58]]}, {"site": "Zr", "mean": 5.1, "tensor": [[4.76, 0, 0], [0, 4.51, 0], [0, 0, 6.04]]}, {"site": "O1", "mean": -2.5, "tensor": [[-3.78, 0, 0], [0, -1.61, 0], [0, 0, -2.13]]}, {"site": "O2", "mean": -2.52, "tensor": [[-0.95, 0, 0], [0, -3.46, -0.72], [0, -0.97, -3.16]]}, {"site": "O3", "mean": -2.52, "tensor": [[-3.1, 0, 0], [0, -2.09, 0.36], [0, 0.3, -2.38]]}], "infrared_active_frequencies_cm-1": [83, 128, 140, 201, 210, 223, 252, 281, 315, 366, 366, 405, 408, 462, 514, 530, 565, 677], "permittivity_that_each_adds": [0.0, 0.38, 0.01, 0.18, 0.37, 1.44, 0.2, 0.3, 2.2, 0.63, 2.17, 0.11, 1.02, 0.03, 0.07, 0.0, 0.14, 0.13], "other_optical_frequencies_cm-1": [82, 84, 102, 111, 114, 126, 133, 144, 164, 182, 185, 210, 238, 321, 324, 360, 376, 378, 400, 444, 451, 454, 470, 504, 535, 677, 689], "highest_polar_longitudinal_frequency_cm-1": 758}, "structure": {"cell": {"a": 4.135, "b": 11.406, "c": 10.972}, "sites": [["Gd", "8f", 0, 0.1397, 0.0674], ["Zr", "4c", 0, 0.8252, 0.25], ["O", "4c", 0, 0.2671, 0.25], ["O", "8f", 0, 0.049, 0.6193], ["O", "8f", 0, 0.2884, 0.5883]], "relaxed_in": "r²SCAN", "starting_structure": "a calculated one, made by putting other elements into a structure from the Materials Project or the Crystallography Open Database and relaxing it with the learned potential PET-OMat"}, "ground_state": {"method": "r²SCAN", "program": "dft", "energy_above_hull_meV_per_atom": 54, "magnetic_order": "antiferromagnetic"}, "notes_on_the_results": {"notes": ["Of the 9.37 that the ions add to the mean permittivity, 2.20 comes from the vibration at 315 cm⁻¹ (kinetic energy 57% O and 40% Zr), 2.17 from that at 366 cm⁻¹ (90% O) and 1.44 from that at 223 cm⁻¹ (42% O, 33% Gd and 25% Zr). The lowest vibration that adds 0.1 or more is at 128 cm⁻¹ (70% Zr and 24% Gd), and adds 0.38. The polar vibrations' mean frequency, weighted by what each adds and taken over inverse squares, is 276 cm⁻¹.", "The lowest optical vibration's kinetic energy is 52% Zr, 34% Gd and 15% O, and the highest one's 98% O.", "The structure's symmetry forbids piezoelectricity.", "For comparison, the crystal was relaxed again and calculated wholly in PBEsol. Its volume there is 1.9% smaller. That gives a mean electronic permittivity of 4.19 and a static one of 13.7, with the lowest vibration at 81 cm⁻¹. That relaxation, and any run in PBEsol with phonons or Berry phases, count in this record's times, but not in its values.", "The remaining notes are on the crystal's structure and ground state.", "Learned potentials relaxed some other structures of this formula and put them higher, and DFT didn't calculate them, so one may still be lower."]}, "run_times": {"this_property": ["r²SCAN finite-difference Γ-point phonons with their ground state (16 atoms, 48 k-points, spin-polarised): 11 min on 16 vCPUs (AMD EPYC).", "r²SCAN single point with Berry-phase polarisation (16 atoms, 108 k-points, spin-polarised): 4.2 min on 4 vCPUs (AMD EPYC).", "r²SCAN single point with Berry-phase polarisation, 18 runs (16 atoms, 108 k-points, spin-polarised): 81 s to 2.8 min each on 16 vCPUs, summing to 34 min.", "HSE06 single point (16 atoms, 12 k-points, spin-polarised): 34 s on 16 vCPUs (AMD EPYC).", "HSE06 DFPT permittivity and Born charges with their ground state (16 atoms, 12 k-points, spin-polarised): 10 min on 16 vCPUs (AMD EPYC).", "PBEsol single point, 2 runs (16 atoms, spin-polarised): 33 s (48 k-points) and 53 s (180 k-points) on 4 vCPUs (AMD EPYC).", "PBEsol relaxation (16 atoms, 48 k-points, spin-polarised, 6 steps): 15 s on 16 vCPUs (AMD EPYC).", "PBEsol single point with band energies, 2 runs (16 atoms, 180 k-points, spin-polarised): 19 s (bands at 13 k-points) and 29 s (bands at 67 k-points) on 16 vCPUs (AMD EPYC).", "PBEsol DFPT Γ-point phonons, permittivity and Born charges with their ground state (16 atoms, 48 k-points, spin-polarised): 8.5 min on 16 vCPUs (AMD EPYC).", "Together these used 18 vCPU-hours."]}}